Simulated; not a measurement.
{"formula": "Cu2O(SeO4)", "space_group": "C2/c", "property": "a calculation that gave no result", "of": {"calculation": "magnetocrystalline anisotropy", "settings": {"functional": "r2SCAN", "self-consistent": false}}, "method": {"name": "magnetocrystalline anisotropy, for the crystal as relaxed in r²SCAN+U (U = 3 eV on Cu)", "program": "dft"}, "notes": ["The remaining notes are on the crystal's structure and ground state.", "In our tests on ten oxides and oxychlorides of divalent Cu, the gap in r²SCAN with a U missed measured ones by 0.4 eV on average, and was from 1.0 too narrow to 0.4 too wide.", "r²SCAN+U can choose the wrong magnetic order, or give one to a crystal that really has none."], "caution": "The crystal's structure or ground state is in some doubt; see the notes after the results.", "structure": {"cell": {"a": 7.892, "b": 8.032, "c": 6.898, "beta": 121.83}, "sites": [["Cu", "4a", 0, 0, 0], ["Cu", "4c", 0.25, 0.25, 0], ["Se", "4e", 0, 0.355, 0.25], ["O", "4e", 0, 0.8724, 0.25], ["O", "8f", 0.1021, 0.222, 0.1543], ["O", "8f", 0.1783, 0.4678, 0.4473]], "relaxed_in": "r²SCAN+U (U = 3 eV on Cu)", "starting_structure": "a calculated one from the Alexandria database"}, "ground_state": {"method": "r²SCAN+U", "program": "dft", "energy_above_hull_meV_per_atom": 63, "magnetic_order": "antiferromagnetic"}, "notes_on_the_results": {"notes": ["The anisotropy is not settled, since second variation couldn't be solved, and self-consistent runs alone aren't made for an order of so low a symmetry. The finest k-mesh has 100 points, with a smearing of 0.05 eV.", "The remaining notes are on the crystal's structure and ground state.", "Another structure of this formula, one built by analogy with a form of Cu₂SO₅, in space group C2/m, lies 52 meV per atom below the crystal."]}, "run_times": {"this_calculation": ["r²SCAN single point with force-theorem magnetic anisotropy, stopped by an error (16 atoms, 60 k-points, spin-polarised): 46 s on 16 vCPUs (Intel Xeon).", "r²SCAN single point, 2 runs (16 atoms, spin-polarised): 11 s (60 k-points) and 21 s (100 k-points) on 16 vCPUs (AMD EPYC).", "pymatgen, Ewald sums of magnetic dipoles: 2 s on 4 vCPUs (AMD EPYC).", "Together these used 21 vCPU-minutes."]}}